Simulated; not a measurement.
{"formula": "CaO3", "space_group": "Aea2", "property": "band gap", "method": {"name": "HSE06, without phonons or spin–orbit coupling, but for the values that name the coupling", "program": "dft"}, "notes": ["Coordinates of k are in the reciprocal axes of the conventional cell."], "structure": {"cell": {"a": 5.656, "b": 6.08, "c": 5.607}, "sites": [["Ca", "4a", 0, 0, 0], ["O", "4a", 0, 0, 0.468], ["O", "8b", 0.1319, 0.1465, 0.6217]], "relaxed_in": "r²SCAN", "starting_structure": "a calculated one from the Open Quantum Materials Database"}, "values": {"band_gap_eV": 4.68, "gap_type": "direct", "valence_top_at": "zone-boundary point k = (0, 1, 0)", "conduction_bottom_at": "zone-boundary point k = (0, 1, 0)", "least_direct_gap_eV": 4.68, "band_gap_with_spin_orbit_eV": 4.68}, "ground_state": {"method": "r²SCAN", "program": "dft", "energy_above_hull_meV_per_atom": 89, "band_gap_eV": 3.01, "magnetic_order": "none"}, "notes_on_the_results": {"notes": ["Spin–orbit coupling doesn't change the gap in r²SCAN on this structure, and so is taken not to change HSE06's."], "on_the_method": {"known_error": "In our tests on crystals other than halides to which it gave 4 to 6 eV, HSE06 missed 14 measured band gaps by 0.4 eV on average, nearly always too narrow, and 28 edges of absorption by as much, either way."}}, "run_times": {"this_property": ["HSE06 single point (8 atoms, 64 k-points): 9 s on 16 vCPUs (Intel Xeon).", "r²SCAN+SOC single point with band energies (8 atoms, 96 k-points, with a search for the band edges over many further k-points): 11 s on 16 vCPUs (AMD EPYC).", "Together these used 5.3 vCPU-minutes.", "Of these, the runs added for a study of the band edges with spin–orbit coupling (methods run: r²SCAN+SOC) used 2.9 vCPU-minutes.", "A calculation may also rest on runs that weren't added for it."]}}